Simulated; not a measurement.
{"formula": "BaYMn2O6", "space_group": "C2/m", "property": "relaxed structure and formation energy", "method": {"name": "r²SCAN+U (U = 1.7 eV on Mn)", "program": "dft", "known_error": "On oxides and halides with a U in our tests, it missed measured formation enthalpies by 0.03 eV per atom and volumes by 1% on average. Its competing phases and elements may have used one too. Put on one zero, their energies agreed within 0.13 meV per atom in nine of ten, but about one magnetic run in fifty ended in another state."}, "notes": ["A learned potential took the relaxation's first steps, and DFT finished it. No distortion of lower symmetry was looked for, except any that an order of spins or orbitals brings, so the crystal may be unstable against one.", "The hull is built from a list of measured and predicted phases of these elements, in the same method. Most of those were relaxed by a learned potential and then loosely by DFT, which in a few left the potential's cell as it was.", "The energies of the metals with a U, and of O₂, F₂ and Cl₂, each have a shift that is fitted to measured formation enthalpies.", "The states at the Fermi level are averaged over about 0.1 eV.", "A label such as O1 counts that element's sites, in the structure's order.", "r²SCAN+U can choose the wrong magnetic order, or give one to a crystal that really has none."], "caution": "Some of these results are doubtful; see the notes after them.", "structure": {"cell": {"a": 7.846, "b": 7.672, "c": 7.717, "beta": 90.47}, "sites": [["Ba", "4i", 0.2474, 0, 0.4954], ["Y", "4i", 0.2333, 0, 0.9933], ["Mn", "8j", 0.0011, 0.251, 0.2418], ["O", "4g", 0, 0.1974, 0], ["O", "4h", 0, 0.2677, 0.5], ["O", "4i", 0.0282, 0, 0.7436], ["O", "4i", 0.4712, 0, 0.8049], ["O", "8j", 0.2482, 0.2758, 0.7849]], "relaxed_in": "r²SCAN+U (U = 1.7 eV on Mn)", "before_relaxation": {"source": "a calculated one from the Materials Project", "space_group": "C2/m", "cell": {"a": 7.943, "b": 7.801, "c": 7.856, "beta": 90.52}, "sites": [["Ba", "4i", 0.2473, 0, 0.494], ["Y", "4i", 0.2312, 0, 0.9929], ["Mn", "8j", 0.0011, 0.2518, 0.2416], ["O", "4g", 0, 0.1936, 0], ["O", "4h", 0, 0.2686, 0.5], ["O", "4i", 0.0322, 0, 0.743], ["O", "4i", 0.466, 0, 0.8063], ["O", "8j", 0.2478, 0.2809, 0.7857]]}}, "values": {"formation_energy_eV_per_atom": -2.733, "energy_above_hull_meV_per_atom": 60, "band_gap_eV": 0.0, "states_at_fermi_level_per_eV_per_atom": 0.12, "unenhanced_sommerfeld_coefficient_mJ_per_K2_per_mol_of_atoms": 0.29, "density_g_per_cm3": 6.18, "volume_Å3_per_atom": 11.61, "magnetic_order": "ferromagnetic", "kind_of_order_is_decided_in_this_method": true, "net_moment_μB_per_formula_unit": 7.0, "dimensions_of_bonding": 3, "is_polar": false, "nearest_neighbours_Å": {"Mn–O": 1.91, "Y–O": 2.38, "Ba–O": 2.59}, "neighbours": {"Ba": "12 O at 2.59 to 3.21 Å [BaO₁₂ cuboctahedron]", "Y": "9 O at 2.38 to 2.78 Å [1 more O at 2.90 Å]", "Mn": "6 O at 1.91 to 2.00 Å [MnO₆ octahedron, angles 81 to 97°]", "O1": "2 Mn at 1.91 Å (155° apart) and 2 Y at 2.38 Å", "O2": "2 Mn at 2.00 Å (173° apart) and 4 Ba (2 at 2.67 and 2 at 2.83 Å)", "O3": "2 Mn at 1.94 Å (165° apart), 1 Y at 2.50 Å and 2 Ba at 2.59 and 2.83 Å", "O4": "2 Mn at 1.96 Å (155° apart), 2 Y at 2.38 and 2.78 Å and 2 Ba at 2.95 and 3.21 Å", "O5": "2 Mn at 1.97 and 1.99 Å (163° apart), 2 Y at 2.43 and 2.66 Å and 2 Ba at 2.76 and 3.08 Å"}, "shortest_distances_of_other_pairs_Å": {"Y–Mn": 3.21, "Ba–Mn": 3.35, "Y–Y": 3.66, "Mn–Mn": 3.73, "Ba–Ba": 3.84, "Ba–Y": 3.85}, "lowest_mixture_of_other_formulas": [{"formula": "BaMnO3", "space_group": "P6_3/mmc", "share_of_atoms": 0.5, "formation_energy_eV_per_atom": -2.539, "structure_is_from": "the Materials Project"}, {"formula": "YMnO3", "space_group": "P6_3cm", "share_of_atoms": 0.5, "formation_energy_eV_per_atom": -3.046, "structure_is_from": "the Materials Project"}], "energy_above_that_mixture_meV_per_atom": 60}, "measured": ["Measured on BaYMn2O6 (P2): volume 11.58 Å³/atom (diffraction)."], "notes_on_the_results": {"notes": ["The formation energy is relative to bcc Ba, hcp Y (ferromagnetic in r²SCAN+U, unlike the real metal; the moments lower it by about 40 meV per atom), Mn's fitted energy and O₂'s fitted energy.", "Another structure of this formula, in space group P2/c, lies 6 meV per atom above the crystal.", "The relaxed crystal is itself among the listed phases, one from the Materials Project, and the Materials Project or the COD lists a sample in its space group.", "Occupations of the d shells' natural orbitals, out of 1 for each spin, with U = 1.7 eV on Mn: Mn, majority 1.00, 0.99 × 2, 0.68, 0.62 and minority 0.24, 0.22, 0.10 × 2, 0.09.", "The electrons with a U may settle in several states, and this is the lowest that a search found in this cell.", "Its electrons could fill whole bands, but these overlap the next by at least 1.95 eV.", "The crystal comes out as a metal with its U, which suits insulators: a U favours moments, and an order of charges or orbitals that would open a gap can be missed."]}, "run_times": {"relaxation_and_ground_state": ["r²SCAN+U single point, 14 runs (20 atoms, spin-polarised): from 7 s (30 k-points, light settings) to 3.3 min (405 k-points) on 4 vCPUs, summing to 9.8 min.", "r²SCAN+U single point, 19 runs (spin-polarised): from 18 s (20 atoms, 108 k-points, light settings) to 2.3 min (40 atoms, 196 k-points) on 16 vCPUs, summing to 11 min.", "r²SCAN+U search for the lowest filling of the orbitals, 2 runs (20 atoms, 16 k-points, spin-polarised, light settings): 24 to 25 s each on 4 vCPUs (Intel Xeon).", "r²SCAN+U relaxation, 6 runs (spin-polarised): from 33 s (20 atoms, 192 k-points, 6 steps) to 3.8 min (20 atoms, 392 k-points, 6 steps) on 16 vCPUs, summing to 8.9 min.", "r²SCAN+U single point with band energies (20 atoms, 392 k-points, bands at 242 k-points, spin-polarised): 1.8 min on 16 vCPUs (Intel Xeon).", "r²SCAN+U single point with band energies (20 atoms, 392 k-points, bands at 10 k-points, spin-polarised): 4 s on one H100 GPU.", "Together these used 6.4 vCPU-hours and 4 s of an H100."]}}